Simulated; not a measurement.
{"formula": "Sr2Co(OH)6", "space_group": "P2_1/c", "property": "electronic permittivity and Born charges", "method": {"name": "HSE06 perturbation theory, with the ions held, on the structure from r²SCAN+U (U = 2.3 eV on Co), in its magnetic order", "program": "dft", "known_error": "In our tests of HSE06 on 15 magnetic insulators, beside four in which it gave no value or didn't finish, the electronic permittivity was typically 6% from the measured one, and no crystal's mean error was much over 10%, except in two compounds of Eu, whose values were 20 and 51% too high, but no tested crystal was molecular or hydrogen-bonded."}, "notes": ["The indices and the reflectance, at normal incidence, hold well below the gap and above the vibrations, and the polarisability is by Clausius and Mossotti's relation. A single permittivity is a mean over directions, and the single index and the reflectance follow from the mean electronic permittivity. The principal indices are listed lowest first, and the birefringence is their spread.", "Tensors have x along a and y in the plane of a and b, and a Born tensor is that of the atom at its site's listed position, with a row for each direction of the field. An element's sites are numbered in the structure's order.", "The structure's stability wasn't tested in HSE06.", "The remaining notes are on the crystal's structure and ground state.", "In our tests on oxides, the gap in r²SCAN with a U missed measured ones by 0.5 eV on average, and was about as often too wide as too narrow.", "r²SCAN+U can choose the wrong magnetic order, or give one to a crystal that really has none."], "structure": {"cell": {"a": 5.726, "b": 6.175, "c": 9.884, "beta": 125.07}, "sites": [["Sr", "4e", 0.2804, 0.0743, 0.7472], ["Co", "2a", 0, 0, 0], ["O", "4e", 0.1438, 0.0295, 0.2494], ["O", "4e", 0.2209, 0.7158, 0.0489], ["O", "4e", 0.3726, 0.2047, 0.0524], ["H", "4e", 0.2993, 0.5722, 0.8128], ["H", "4e", 0.2768, 0.1854, 0.4672], ["H", "4e", 0.3066, 0.7111, -0.0114]], "relaxed_in": "r²SCAN+U (U = 2.3 eV on Co)", "starting_structure": "a measured one from the Crystallography Open Database"}, "values": {"electronic_permittivity": 2.89, "refractive_index": 1.7, "principal_refractive_indices": [1.695, 1.701, 1.702], "birefringence": 0.007, "reflectance_below_the_gap": 0.067, "electronic_polarisability_Å3_per_formula_unit": 13.2, "electronic_permittivity_tensor": [[2.9, 0, 0], [0, 2.87, 0], [0, 0, 2.89]], "born_charges_e": [{"site": "Sr", "mean": 2.46, "tensor": [[2.44, -0.05, 0.01], [-0.1, 2.49, -0.07], [0.01, -0.07, 2.44]]}, {"site": "Co", "mean": 2.07, "tensor": [[1.99, -0.01, -0.01], [-0.01, 2.13, 0.07], [-0.01, 0.05, 2.08]]}, {"site": "O1", "mean": -1.58, "tensor": [[-1.49, -0.11, 0.12], [-0.13, -1.47, -0.09], [0.17, -0.05, -1.77]]}, {"site": "O2", "mean": -1.52, "tensor": [[-1.44, 0.06, -0.16], [0.05, -1.67, 0.08], [-0.17, 0.04, -1.45]]}, {"site": "O3", "mean": -1.67, "tensor": [[-1.79, -0.21, 0.07], [-0.18, -1.62, -0.07], [0.01, -0.08, -1.6]]}, {"site": "H1", "mean": 0.42, "tensor": [[0.41, 0.11, 0.08], [0.1, 0.45, 0.11], [0.08, 0.1, 0.41]]}, {"site": "H2", "mean": 0.46, "tensor": [[0.35, -0.03, -0.1], [-0.03, 0.44, 0.11], [-0.1, 0.11, 0.58]]}, {"site": "H3", "mean": 0.4, "tensor": [[0.52, 0.06, -0.02], [0.06, 0.33, 0.04], [0.01, 0.06, 0.36]]}]}, "ground_state": {"method": "r²SCAN+U", "program": "dft", "energy_above_hull_meV_per_atom": 0, "magnetic_order": "antiferromagnetic"}, "run_times": {"this_property": ["HSE06 single point (30 atoms, 12 k-points, spin-polarised): 35 s on 16 vCPUs (AMD EPYC).", "HSE06 DFPT permittivity and Born charges with their ground state (30 atoms, 12 k-points, further k-points of its own for the field's response, spin-polarised): 6.0 min on 16 vCPUs (AMD EPYC).", "Together these used 1.8 vCPU-hours."]}}